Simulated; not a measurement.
{"step": "CNH* → CN* + H*", "face": "NiAl(100)", "about": "Part of a network of reactions for the thermal atomic layer deposition of NiAl on itself. The slab was cut from the crystal at rev-vdW-DF2's lattice (a = 2.881 Å), and is 8.6 Å thick, with its lowest 57% of atoms held and Al outermost. In rev-vdW-DF2 its surface energy is 26% above that of the lowest face that was tried, (110), at chemical potentials midway between those of the film's equilibria with its two neighbouring solids. In rev-vdW-DF2's tests of this slab with Cl, CO and an adatom, a finer k-mesh than the energies' moved an energy of adsorption by up to 0.02 eV (1.4%), a wider cell (where the site was the same) by 0.007 eV (0.4%), and more held layers by 0.03 eV (1.9%), where the percentages are of those energies' mean size.", "method": "Plane-wave PAW DFT in our DFT code. rev-vdW-DF2 made the structures and vibrations, from starts that learned potentials proposed, and r²SCAN+rVV10, optB88-vdW and RPBE are single points on those structures. optB88-vdW is close kin to rev-vdW-DF2, so their agreement shows little, and RPBE has no dispersion, so it binds large fragments too weakly. A star marks what is adsorbed. Each fragment is alone in its cell on a clean face, where a film that grows is crowded and rough. Energies are electronic, with no zero-point energy unless they say so. The slab is Al48Ni36, with its lowest 48 atoms held, in a cell of 1.00 nm² by 25 Å, with a dipole correction. Its k-mesh is 2×2 shifted for structures and 3×3 shifted for energies, which are extrapolated from a Gaussian smearing of 0.2 eV. Each energy had a search for lower electronic states. rev-vdW-DF2's also tested for a magnet, and the other methods have spin only where it found one. Wavenumbers are with the slab held still, so by the reduced mass the stretch of a bond to one of its atoms is too low, by up to about half where that atom is much the lighter. Reactants and products are each at their lowest found, and apart, from runs that aren't among those timed here. Atoms count as bonded within 1.22 times the sum of their covalent radii plus 0.1 Å, and hollows of different stacking aren't told apart.", "search": "The learned potential PET-MAD began 18 scans and 40 guesses with the bonds half made, and refined the lowest, which it also tried at 24 other places. Another learned potential climbed from 32 copies of the lowest tops. DFT tried 2 of the lowest paths, and a lower one may exist. Moves between sites and conformers are taken to be faster than the step. One calculator jumped between all these structures, which is the likely cause of any warning on its trajectory's energy.", "known_errors": ["Against 15 barriers of small molecules on Ru, Rh, Ir and NiAl, derived from measurements (three are those of functionals that match molecular beams, one of them RPBE), the mean absolute error was 0.41 eV (46% of the mean size) in rev-vdW-DF2, 0.50 (55%) in r²SCAN+rVV10, 0.35 (39%) in optB88-vdW and 0.16 (18%) in RPBE. On average rev-vdW-DF2 put the 7 from the gas 0.56 eV (77%) too low, the 5 splittings on the surface 0.29 eV (31%) too low and the 3 recombinations 0.28 eV (22%) too high. In rev-vdW-DF2, 29 differences between them of over 0.2 eV (0.87 on average) were 58% off, and 86% had the right sign. So rev-vdW-DF2 missed our pass mark (0.2 eV and 25%, with differences under 50% off and 85% right in sign). RPBE met it. Trends between faces are barely tested. No measured case had a halogen, a precursor or a large ligand, or was on Mo or a silicide.", "A random 162 steps were searched again on PET-MAD alone, about three times as hard and from another seed. In rev-vdW-DF2 its top was over 0.1 eV lower (about 14% of a typical barrier) in 24, and that much higher in 11. Only 10 of the lower ones were converged saddles that lead to the products, and those were at most 0.5 eV lower.", "As a test of the program alone, VASP made r²SCAN+rVV10 single points on the same structures for 1099 steps of smaller fragments without spin. Its barriers differed from our DFT code's by a mean 0.004 eV (0.6% of their mean size), and by at most 0.03."], "outcome": "The top is a saddle that was converged on DFT's forces, with a negative curvature along its mode. DFT relaxations from its two sides gave the structures before and after it. Those could stop at 0.05 eV/Å, so either may be a shelf and no true minimum.", "top_above_the_reactants_eV": {"rev-vdW-DF2": 1.64, "r²SCAN+rVV10": 1.82, "optB88-vdW": 1.59, "RPBE": 1.56, "range": "0.26 eV, 16% of their mean size (0.23 eV without RPBE)"}, "reaction_energy_eV": {"rev-vdW-DF2": 0.07, "r²SCAN+rVV10": 0.14, "optB88-vdW": -0.03, "RPBE": 0.13, "range": "0.17 eV, of values near zero (0.17 eV without RPBE)", "signs": "too near zero to tell"}, "rates": {"about": "By transition-state theory, at kT/h over the highest in free energy of the top and the two sides, with no tunnelling, diffusion or count of equivalent paths. Where two fragments meet, a constant is per site, and is to be multiplied by both coverages. The adsorbate's atoms vibrate harmonically on a rigid slab, with imaginary modes and those under 50 cm⁻¹ raised to that, which understates the entropy of what is loosely bound.", "°C": [200, 300, 400], "forward": {"rev-vdW-DF2_zero_point_change_to_the_top_eV": -0.19, "rev-vdW-DF2_prefactor_over_the_top_at_300_°C_per_s": "2.3e+13", "log10_rate_constant_per_s": {"rev-vdW-DF2": [-2.2, 0.6, 2.6], "r²SCAN+rVV10": [-4.1, -1.0, 1.2], "optB88-vdW": [-1.7, 1.0, 2.9], "RPBE": [-1.3, 1.4, 3.2], "range": [2.8, 2.4, 2.0], "range_without_RPBE": [2.4, 2.0, 1.7]}}, "backward": {"rev-vdW-DF2_zero_point_change_to_the_top_eV": -0.05, "rev-vdW-DF2_prefactor_over_the_top_at_300_°C_per_s": "1.4e+13", "log10_rate_constant_per_s": {"rev-vdW-DF2": [-3.1, -0.2, 1.8], "r²SCAN+rVV10": [-4.4, -1.3, 0.9], "optB88-vdW": [-3.7, -0.7, 1.4], "RPBE": [-1.6, 1.0, 2.9], "range": [2.8, 2.3, 2.0], "range_without_RPBE": [1.3, 1.1, 0.9]}}}, "in_rev-vdW-DF2": {"apart": {"CNH*": "C to 4 Al and 1 Ni; N to 2 Al", "CN*": "C to 2 Al and 1 Ni; N to 2 Al", "H*": "H to 1 Al"}, "along_the_path": {"before": {"eV_against_the_top_on_the_structures_mesh": -1.65, "parting_N2–H3_Å": 1.02, "bonded": "C to 4 Al and 1 Ni; N to 2 Al"}, "top": {"eV_against_the_top_on_the_structures_mesh": 0.0, "parting_N2–H3_Å": 1.55, "bonded": "C to 2 Al; N to 1 Al; H to 1 Al"}, "after": {"eV_against_the_top_on_the_structures_mesh": -1.24, "parting_N2–H3_Å": 3.63, "bonded": "C to 2 Al; N to 1 Al; H to 1 Al"}}, "at_the_top": {"bonds_to_the_slab_Å": {"C1–Al(s)": [2.03, 2.05], "N2–Al(s)": [2.0], "H3–Al(s)": [1.72]}, "own_bonds_Å": {"C1–N2": 1.28}, "bader_charge_e": -2.16, "bader_charges_e": {"C1": -0.47, "N2": -1.3, "H3": -0.38}, "work_function_eV": {"clean": 4.22, "with_it": 4.45}, "largest_move_of_a_slab_atom_Å": 0.16, "wavenumbers_cm-1": "1066i 203 285 327 406 450 835 1291 1408", "structure_Å": "C1 0.00 0.00 1.16; N2 1.11 -0.45 1.61; H3 1.10 -2.00 1.65; Al(s) -0.06 1.62 -0.06; Al(s) -1.56 -0.78 0.09; Al(s) 2.36 -0.08 0.08; Al(s) 0.86 -2.61 0.05"}}, "run_times": ["a search for a fragment's poses with the learned potential PET-MAD (87 atoms): 218 s on 16 vCPUs (Intel Xeon).", "a search for a step's saddles with the learned potential PET-MAD (87 atoms): 1,170 s on 16 vCPUs (Intel Xeon).", "rev-vdW-DF2 search for a saddle and its ends in our DFT code, with the learned potential PET-MAD choosing the steps (87 atoms): 1,462 s on 16 vCPUs (Intel Xeon).", "rev-vdW-DF2 relaxation of a slab in our DFT code (84 atoms): 53 s on 16 vCPUs (Intel Xeon).", "rev-vdW-DF2 single point on a slab in our DFT code, with a search for lower electronic states, 3 runs (84 to 87 atoms): 25 to 516 s each on 16 vCPUs (AMD EPYC, Intel Xeon).", "r²SCAN+rVV10 single point on a slab in our DFT code, with a search for lower electronic states, 2 runs (84 to 87 atoms): 115 to 214 s each on 16 vCPUs (AMD EPYC, Intel Xeon).", "optB88-vdW single point on a slab in our DFT code, with a search for lower electronic states, 2 runs (84 to 87 atoms): 37 to 87 s each on 16 vCPUs (AMD EPYC).", "RPBE single point on a slab in our DFT code, with a search for lower electronic states, 2 runs (84 to 87 atoms): 31 to 58 s each on 16 vCPUs (AMD EPYC, Intel Xeon).", "searches for saddles and their ends with a learned potential, and not DFT (87 atoms): 20 s on one shared H100.", "rev-vdW-DF2 force constants of an adsorbate by finite differences in our DFT code (87 atoms): 457 s on 16 vCPUs (Intel Xeon)."]}